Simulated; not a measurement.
{"formula": "La2Ni4PdAs3", "space_group": "P-4m2", "property": "Bader charges", "method": {"name": "r²SCAN, with Bader's analysis of the density", "program": "our DFT code", "known_error": "In our tests on over 100 crystals, our DFT code's and VASP's mean charges of an element differed by 0.01 e in the median, and by about 0.3 e at most, in perchlorates, where our DFT code's match a calculation with all the electrons."}, "notes": ["Sites are numbered by element in the order of the structure's list, and are given only where an element's atoms differ by 0.05 e or more.", "A Bader charge is not an oxidation state: in a salt it's usually smaller, and in an alloy it also counts how the atoms share the space.", "Our own script averages the atoms' charges, and gives any maximum of the density on a bond between two like atoms of a non-metal or metalloid to those atoms.", "Electrons between the atoms, as in an electride, count as an atom's unless the density has a maximum there."], "structure": {"cell": {"a": 4.18, "c": 9.722}, "sites": [["La", "2g", 0, 0.5, 0.2485], ["Ni", "1a", 0, 0, 0], ["Ni", "1b", 0.5, 0.5, 0], ["Ni", "2g", 0, 0.5, 0.6326], ["Pd", "1c", 0.5, 0.5, 0.5], ["As", "1d", 0, 0, 0.5], ["As", "2g", 0, 0.5, 0.8742]], "relaxed_in": "r²SCAN", "starting_structure": "a calculated one from the Alexandria database"}, "values": {"mean_charges_e": {"La": 1.57, "Ni": -0.12, "Pd": -0.52, "As": -0.71}, "charges_of_unlike_sites_e": {"Ni1": -0.08, "Ni2": -0.08, "Ni3": -0.17, "As1": -0.59, "As2": -0.77}, "mean_basin_volumes_Å3": {"La": 20.2, "Ni": 13.3, "Pd": 17.9, "As": 19.4}}, "ground_state": {"method": "r²SCAN", "program": "our DFT code", "energy_above_hull_meV_per_atom": 64, "magnetic_order": "none"}, "run_times": {"this_property": ["Our DFT code, r²SCAN single point with Bader charges (10 atoms, 576 k-points): 65 s on 4 vCPUs (AMD EPYC)."]}}